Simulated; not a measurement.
{"formula": "Mg5Ag2", "space_group": "Ibam", "property": "optical response and colour of a metal", "method": {"name": "r²SCAN", "program": "dft", "known_error": "In our tests on 21 metals, its reflectance near 633 nm missed the measured one by 4 percentage points in the median, but by 19 to 28 in copper, TiN and AuAl₂, and in an earlier test by 38 in VN."}, "notes": ["The spectrum is that of independent particles, without local fields or spin–orbit coupling. The free electrons' damping isn't calculated, but taken as 0.1 eV. The transitions between bands are smeared by 0.1 eV, and their lifetimes, which would smooth peaks and dips, are left out.", "A reflectance is a flat surface's at normal incidence, and the colour is that of its mirror reflection in daylight. They and ε are means over polarisations. The film is free-standing and has that mean ε, and the sunlight is AM1.5G. The sphere is far smaller than the wavelength, and a value for a range is a mean over photon energy.", "r²SCAN puts the filled d bands of Ag too high, so any transitions from them begin too low, in a true metal by some tenths of an eV.", "The lowest plasmon is taken as the first energy at which ε₁ rises through zero with an ε₂ under 2, or under 5 if that zero is sharp. The strongest peak of energy loss can lie far higher. Over 8 eV ε₁ often grazes zero, so the plasmon can be many eV wide, and another zero could have counted. Its energy hasn't been tested against measurement."], "structure": {"cell": {"a": 7.053, "b": 13.397, "c": 5.999}, "sites": [["Mg", "4a", 0, 0, 0.25], ["Mg", "8g", 0, 0.2326, 0.25], ["Mg", "8j", 0.1578, 0.4145, 0], ["Ag", "8j", 0.2327, 0.6233, 0]], "relaxed_in": "r²SCAN", "starting_structure": "a calculated one from the Alexandria database"}, "values": {"unscreened_plasma_energy_of_free_electrons_eV": 6.66, "least_unscreened_plasma_energy_over_polarisations_eV": 6.45, "polarisation_of_plasmon_and_onset": "none, as they are those of the mean ε", "lowest_plasmon_eV": 9.54, "interband_onset_eV": null, "reflectance_percent": {"450 nm": 81, "550 nm": 83, "633 nm": 83, "650 nm": 82}, "permittivity_at_633_nm": {"ε1": -25, "ε2": 14}, "interband_ε2": {"0.5 eV": 93, "0.75 eV": 45, "1 eV": 25, "1.25 eV": 22, "1.5 eV": 21, "2 eV": 13, "3 eV": 4.5, "5 eV": 1.0}, "plasmonic_quality_−ε1/ε2_at_633_nm": 1.7, "colour_CIELAB": {"L*": 93, "a*": -1, "b*": 1, "C*": 1}, "sunlight_absorbed_by_an_opaque_piece_percent": 16, "daylight_through_a_10_nm_film_percent": 25, "width_of_hyperbolic_range_eV": 0.0, "absorption_of_a_small_sphere_in_water_um2_per_um3": {"400 to 700 nm": 10, "700 to 1350 nm": 2.3}, "mean_interband_ε2_from_800_to_2500_nm": 35}, "ground_state": {"method": "r²SCAN", "program": "dft", "energy_above_hull_meV_per_atom": 30, "magnetic_order": "none"}, "notes_on_the_results": {"notes": ["The free electrons' plasma energy is 6.66 eV (6.6 along a, 6.4 along b and 6.9 along c). With the transitions between bands, the lowest plasmon lies at 9.54 eV, where the mean ε₁ rises through zero and ε₂, with the free electrons' part, is 0.68.", "Up to 8 eV, the mean ε₂ of the transitions between bands has a local peak of 1.5 at 5.6 eV. It is already over 1 at 0.3 eV, the lowest energy that is looked at, so no onset is given. A clear window, in which it stays under 1 just above the plasmon, is looked for only where the plasmon lies under 5 eV.", "Between 0.5 and 5 eV, a small sphere of it in water absorbs with its most prominent peak at 4.83 eV, where its cross-section for each volume is 444 μm² per μm³ and ε is −3.3 + 1.1i. The sphere's plasmon needs ε₁ near −3.5 and a small ε₂."]}, "run_times": {"this_property": ["r²SCAN single point with independent-particle optics (14 atoms, 240 k-points, 120-point k-mesh for the optics, 172 bands, k·p interpolation between the k-points): 1.8 min on 4 vCPUs (AMD EPYC)."]}}